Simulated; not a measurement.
{"material": "amorphous Mg₀.₅P₀.₅O₁.₀₇N₀.₄₆ on GaN", "family": "amorphous insulators on GaN and silicon carbide", "design": {"channel": "GaN", "host": "P", "guest": "Mg", "share": 0.5, "nitrogen": 0.3}, "what": "one cell of amorphous Mg₀.₅P₀.₅O₁.₀₇N₀.₄₆", "formula": "Mg24N22O51P24", "method": "Quenched from the melt with the learned potential PET-MAD, which also gave the vibrations, and relaxed with its cell in r²SCAN (our DFT code). The gap with vibrations is from one snapshot, so its difference from the gap at rest is noisy. A gap is at Γ. It passes over one filled level for every 20 anions, and up to as many empty ones that are spread over fewer than ten atoms. The optical permittivity is from r²SCAN in VASP.", "check_against_measurements": {"summary": "Barriers for holes were compared with 18 photoemission values from three groups, mostly of simple oxides on GaN. A change of insulator within one group's values was 0.63 eV off, against 1.03 eV for predicting no change, but among the metal oxides alone it was hardly better than predicting no change. Barriers for electrons failed the same check (1.6 eV off, no better than no change), and oxynitrides, the interface's own dipole and the other properties are unchecked.", "properties": {"barrier for holes": {"bar": "missed, with an error in a change of 0.63 eV, where 0.5 was allowed and predicting no change gives 1.03", "least_change_taken_as_resolved": "0.65 eV"}}, "failed": {"barrier for electrons": "an error in a change of 1.63 eV, against a bar of 0.50 and 1.60 for predicting no change"}}, "known_limit": "Against 12 measured cases on GaN and SiC, ten of this method's conduction edges were within about 0.8 eV, as often high as low. MgO's was about 3 eV too low, and that of an oxide of Al and Ti 1.5 eV too high. So a change in the barrier for electrons between insulators was no better than predicting none.", "caveats": ["By our own rule, a cell is partly crystallised if its cations' strongest Bragg peak is over half a perfect crystal's. Glassy ones have 0.15 to 0.4 of it, and some lie between.", "The hybrid's gaps of these glasses can miss those of real films by about 2 eV either way. Silica's is 9.9 eV against a measured 8.9 (Afanas'ev and Stesmans, 2000), and MgO's barriers on GaN are 2.3 eV for holes and 0.1 for electrons, against a measured 1.2 and 2.8 (Supardan and colleagues, 2019)."], "quench_ps": 14.4, "partly_crystallised": false, "density_g_cm3": 2.572, "optical_permittivity_zz": 2.651, "gap_ev": {"r2scan": 4.01, "hse06": 4.965, "dielectric_dependent_pbe0": 6.838, "dielectric_dependent_pbe0_with_vibrations": 6.585}, "cations": {"Mg": {"anions_around": 4.458, "median_bond_angstrom": 2.037}, "P": {"anions_around": 3.917, "median_bond_angstrom": 1.566}}, "largest_force_left_ev_angstrom": 0.013, "structure_from_learned_potential": {"lattice_angstrom": [[11.685, 0.0, 0.0], [0.0, 11.685, 0.0], [0.0, 0.0, 11.685]], "sites_fractional": [["O", 0.0743, 0.1016, 0.2838], ["P", 0.127, 0.1877, 0.7608], ["O", 0.6853, 0.3244, 0.8631], ["P", 0.208, 0.5389, 0.8495], ["P", 0.5578, 0.9157, 0.7476], ["Mg", 0.6217, 0.6444, 0.9209], ["Mg", 0.4307, 0.3639, 0.4836], ["O", 0.48, 0.6957, 0.2787], ["O", 0.3012, 0.3013, 0.0708], ["N", 0.2715, 0.9769, 0.5409], ["P", 0.3275, 0.6305, 0.529], ["Mg", 0.8893, 0.485, 0.9895], ["P", 0.4164, 0.1489, 0.3787], ["P", 0.7816, 0.7482, 0.0751], ["O", 0.922, 0.4968, 0.1688], ["O", 0.4741, 0.1647, 0.0926], ["Mg", 0.3391, 0.2822, 0.7681], ["N", 0.3081, 0.4537, 0.8088], ["Mg", 0.5544, 0.1252, 0.5753], ["O", 0.0582, 0.708, 0.1018], ["O", 0.5864, 0.2067, 0.715], ["Mg", 0.8154, 0.1919, 0.346], ["Mg", 0.3641, 0.7355, 0.7735], ["O", 0.6717, 0.7908, 0.0154], ["Mg", 0.9919, 0.4163, 0.7193], ["O", 0.3383, 0.0918, 0.292], ["Mg", 0.8174, 0.6898, 0.5146], ["P", 0.9886, 0.8832, 0.532], ["N", 0.3982, 0.5585, 0.4245], ["N", 0.8138, 0.3651, 0.4431], ["O", 0.8668, 0.5732, 0.4], ["O", 0.5541, 0.5949, 0.0709], ["Mg", 0.4047, 0.0193, 0.153], ["N", 0.9081, 0.6782, 0.6649], ["O", 0.1537, 0.4967, 0.9656], ["O", 0.1121, 0.535, 0.7576], ["O", 0.8009, 0.1832, 0.7476], ["Mg", 0.8457, 0.8847, 0.3054], ["N", 0.4137, 0.8669, 0.073], ["O", 0.6823, 0.2113, 0.4983], ["N", 0.1015, 0.8062, 0.5565], ["O", 0.4465, 0.4894, 0.2245], ["Mg", 0.6305, 0.2182, 0.1248], ["Mg", 0.5869, 0.5698, 0.4141], ["P", 0.8406, 0.6134, 0.7626], ["P", 0.9118, 0.2292, 0.0816], ["O", 0.9746, 0.4735, 0.5584], ["P", 0.418, 0.4957, 0.7317], ["O", 0.659, 0.6601, 0.5251], ["O", 0.5619, 0.9595, 0.2178], ["O", 0.4297, 0.3843, 0.6553], ["O", 0.2081, 0.5813, 0.5362], ["P", 0.564, 0.4983, 0.1563], ["O", 0.5843, 0.3858, 0.0911], ["P", 0.0213, 0.8283, 0.072], ["Mg", 0.1301, 0.0459, 0.9597], ["P", 0.7035, 0.3379, 0.5186], ["N", 0.2414, 0.1633, 0.6877], ["N", 0.9997, 0.1171, 0.0766], ["O", 0.9379, 0.1552, 0.4527], ["O", 0.508, 0.9812, 0.6433], ["O", 0.0405, 0.97, 0.4355], ["O", 0.0066, 0.4209, 0.3563], ["P", 0.9908, 0.3977, 0.2232], ["Mg", 0.4355, 0.9133, 0.5038], ["O", 0.7265, 0.3597, 0.651], ["O", 0.7869, 0.2049, 0.0591], ["O", 0.2943, 0.0964, 0.0083], ["N", 0.7303, 0.6832, 0.7932], ["O", 0.4622, 0.2662, 0.3443], ["O", 0.8901, 0.8136, 0.0177], ["P", 0.9115, 0.4581, 0.4471], ["O", 0.6654, 0.1404, 0.2698], ["N", 0.4983, 0.9551, 0.8683], ["N", 0.0099, 0.9068, 0.1846], ["P", 0.3708, 0.2054, 0.0188], ["Mg", 0.0741, 0.638, 0.621], ["O", 0.2527, 0.658, 0.8711], ["O", 0.9082, 0.8132, 0.4489], ["Mg", 0.1469, 0.335, 0.0161], ["N", 0.3726, 0.1768, 0.5112], ["O", 0.2526, 0.8366, 0.7104], ["N", 0.1507, 0.1616, 0.4835], ["O", 0.7088, 0.9559, 0.3781], ["O", 0.1714, 0.2564, 0.8643], ["Mg", 0.5403, 0.3841, 0.9136], ["Mg", 0.9263, 0.1045, 0.6803], ["O", 0.0664, 0.0793, 0.8042], ["P", 0.0517, 0.1032, 0.4202], ["Mg", 0.8064, 0.5945, 0.2383], ["Mg", 0.5597, 0.7965, 0.1587], ["Mg", 0.1629, 0.5804, 0.1179], ["N", 0.8812, 0.5013, 0.8208], ["N", 0.401, 0.6061, 0.6466], ["N", 0.5172, 0.052, 0.4114], ["P", 0.231, 0.8502, 0.5827], ["Mg", 0.595, 0.6466, 0.6768], ["O", 0.0321, 0.2541, 0.6962], ["N", 0.5255, 0.5282, 0.8096], ["P", 0.2553, 0.1135, 0.5568], ["N", 0.3273, 0.7695, 0.5104], ["N", 0.9205, 0.2819, 0.213], ["O", 0.0884, 0.887, 0.9794], ["O", 0.6531, 0.5186, 0.2517], ["O", 0.276, 0.6171, 0.2354], ["Mg", 0.8196, 0.8367, 0.7296], ["P", 0.6178, 0.025, 0.3183], ["O", 0.1105, 0.409, 0.1729], ["O", 0.6005, 0.4119, 0.4844], ["O", 0.4276, 0.2507, 0.9066], ["P", 0.4405, 0.8575, 0.9445], ["O", 0.8713, 0.0504, 0.2507], ["O", 0.6858, 0.9316, 0.7508], ["P", 0.698, 0.2599, 0.7522], ["P", 0.3903, 0.601, 0.2905], ["P", 0.988, 0.0409, 0.1928], ["O", 0.9636, 0.3211, 1.0], ["O", 0.7934, 0.6194, 0.0396], ["O", 0.521, 0.7903, 0.7228], ["N", 0.9229, 0.9417, 0.6314], ["N", 0.7723, 0.7606, 0.2084]]}, "structure_after_r2scan": {"lattice_angstrom": [[11.773, -0.068, -0.128], [-0.068, 11.663, -0.196], [-0.128, -0.196, 11.528]], "sites_fractional": [["O", 0.0687, 0.0922, 0.2773], ["P", 0.1271, 0.1975, 0.7506], ["O", 0.7147, 0.3461, 0.8736], ["P", 0.2221, 0.5465, 0.8584], ["P", 0.5733, 0.9205, 0.7587], ["Mg", 0.6314, 0.6423, 0.9201], ["Mg", 0.4386, 0.3665, 0.4826], ["O", 0.4542, 0.7078, 0.2652], ["O", 0.2785, 0.2566, 0.0682], ["N", 0.284, 0.9802, 0.5433], ["P", 0.3342, 0.6347, 0.5335], ["Mg", 0.8474, 0.4522, 0.9721], ["P", 0.4227, 0.1484, 0.3843], ["P", 0.7715, 0.7361, 0.0797], ["O", 0.8982, 0.4773, 0.1626], ["O", 0.4712, 0.1566, 0.0935], ["Mg", 0.3338, 0.2965, 0.7678], ["N", 0.321, 0.4647, 0.8111], ["Mg", 0.5578, 0.1247, 0.5919], ["O", 0.0471, 0.6929, 0.0909], ["O", 0.6011, 0.2194, 0.7359], ["Mg", 0.8228, 0.1824, 0.3461], ["Mg", 0.3683, 0.742, 0.7836], ["O", 0.6633, 0.7863, 0.0228], ["Mg", 0.0068, 0.4266, 0.7188], ["O", 0.3379, 0.0917, 0.2982], ["Mg", 0.8213, 0.6892, 0.5192], ["P", 0.9964, 0.8817, 0.5362], ["N", 0.4042, 0.5657, 0.4247], ["N", 0.8183, 0.3513, 0.4471], ["O", 0.8518, 0.5629, 0.404], ["O", 0.5406, 0.599, 0.0692], ["Mg", 0.4075, 0.0088, 0.1752], ["N", 0.9183, 0.6837, 0.6681], ["O", 0.1742, 0.4944, 0.9707], ["O", 0.126, 0.5465, 0.7644], ["O", 0.8165, 0.1961, 0.7471], ["Mg", 0.8411, 0.8743, 0.3162], ["N", 0.4128, 0.8889, 0.0391], ["O", 0.6765, 0.2113, 0.5104], ["N", 0.1111, 0.8133, 0.5707], ["O", 0.4317, 0.4939, 0.2164], ["Mg", 0.6238, 0.2226, 0.1406], ["Mg", 0.5893, 0.5733, 0.4229], ["P", 0.8519, 0.6183, 0.7648], ["P", 0.8971, 0.2164, 0.0788], ["O", 0.9793, 0.4767, 0.5569], ["P", 0.4282, 0.5018, 0.7328], ["O", 0.6603, 0.6756, 0.5309], ["O", 0.557, 0.9464, 0.2223], ["O", 0.4316, 0.3892, 0.6529], ["O", 0.2164, 0.5839, 0.5413], ["P", 0.5504, 0.5039, 0.1547], ["O", 0.5759, 0.3887, 0.0907], ["P", 0.0077, 0.81, 0.0601], ["Mg", 0.0421, 0.0176, 0.9266], ["P", 0.7065, 0.3377, 0.5223], ["N", 0.2438, 0.168, 0.6864], ["N", 0.9728, 0.0973, 0.0684], ["O", 0.9453, 0.144, 0.4575], ["O", 0.5413, 0.9596, 0.6349], ["O", 0.0501, 0.9626, 0.4355], ["O", 0.9996, 0.4216, 0.3516], ["P", 0.9783, 0.3903, 0.2178], ["Mg", 0.443, 0.9095, 0.5001], ["O", 0.7328, 0.3695, 0.6564], ["O", 0.7698, 0.2013, 0.0607], ["O", 0.3285, 0.0773, 0.957], ["N", 0.7415, 0.6865, 0.795], ["O", 0.4712, 0.2622, 0.3442], ["O", 0.8753, 0.7972, 0.0153], ["P", 0.9093, 0.4538, 0.448], ["O", 0.667, 0.1294, 0.2737], ["N", 0.4962, 0.0032, 0.8425], ["N", 0.0159, 0.8965, 0.1713], ["P", 0.3769, 0.2012, 0.0119], ["Mg", 0.0831, 0.6447, 0.6258], ["O", 0.269, 0.6659, 0.8877], ["O", 0.9207, 0.8035, 0.4504], ["Mg", 0.1362, 0.3329, 0.0109], ["N", 0.3805, 0.1811, 0.5165], ["O", 0.2703, 0.8522, 0.7208], ["N", 0.1608, 0.1579, 0.4734], ["O", 0.7068, 0.9488, 0.3859], ["O", 0.1697, 0.2722, 0.855], ["Mg", 0.5551, 0.3851, 0.9071], ["Mg", 0.9252, 0.1191, 0.6464], ["O", 0.0601, 0.0914, 0.7866], ["P", 0.0581, 0.0944, 0.4163], ["Mg", 0.7967, 0.5829, 0.2389], ["Mg", 0.537, 0.7883, 0.1371], ["Mg", 0.1506, 0.5733, 0.1233], ["N", 0.895, 0.5075, 0.8205], ["N", 0.4118, 0.615, 0.6521], ["N", 0.5191, 0.0496, 0.4153], ["P", 0.2412, 0.8578, 0.5908], ["Mg", 0.6016, 0.6567, 0.6838], ["O", 0.039, 0.2638, 0.679], ["N", 0.5397, 0.529, 0.8087], ["P", 0.262, 0.1164, 0.555], ["N", 0.3328, 0.773, 0.5173], ["N", 0.919, 0.2671, 0.2125], ["O", 0.0604, 0.8609, 0.954], ["O", 0.6366, 0.5256, 0.2559], ["O", 0.2582, 0.6104, 0.2484], ["Mg", 0.8282, 0.8405, 0.7315], ["P", 0.6182, 0.0166, 0.3237], ["O", 0.0951, 0.4076, 0.1656], ["O", 0.6089, 0.4161, 0.4862], ["O", 0.4297, 0.2655, 0.9129], ["P", 0.4198, 0.9748, 0.9429], ["O", 0.869, 0.0315, 0.254], ["O", 0.6985, 0.9357, 0.7802], ["P", 0.7173, 0.2747, 0.7589], ["P", 0.3789, 0.6047, 0.29], ["P", 0.9798, 0.025, 0.1877], ["O", 0.95, 0.3026, 0.9945], ["O", 0.7696, 0.6055, 0.036], ["O", 0.5292, 0.7957, 0.7722], ["N", 0.9245, 0.9462, 0.629], ["N", 0.7783, 0.7482, 0.2139]]}, "run_times": ["r²SCAN and HSE06 on the channel's crystal in our DFT code (4 atoms): 11 s on 16 vCPUs (Intel Xeon).", "melt, quench and vibrations of the glass with PET-MAD, 6 runs (121 atoms): 2,279 to 2,844 s each on 4 vCPUs (AMD EPYC).", "r²SCAN relaxation of the glass in our DFT code, 5 runs (121 atoms): 239 to 877 s each on 16 vCPUs (Intel Xeon).", "levels of the glass in our DFT code, once with HSE06 and twice with dielectric-dependent PBE0, 5 runs (121 atoms): 383 to 745 s each on 16 vCPUs (Intel Xeon).", "r²SCAN relaxation of the glass in our DFT code, with no result: 961 s on 16 vCPUs (Intel Xeon).", "melt and quench of the insulator on the channel with PET-MAD, 10 runs (307 atoms): 834 to 2,052 s each on 16 vCPUs (AMD EPYC, Intel Xeon).", "r²SCAN relaxation of the stack in our DFT code, 10 runs (397 atoms): 475 to 2,145 s each on 16 vCPUs (Intel Xeon)."]}